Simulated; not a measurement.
{"formula": "Pd4Pt3Ga", "space_group": "C2/m", "property": "Bader charges", "method": {"name": "r²SCAN, with Bader's analysis of the density", "program": "our DFT code", "known_error": "In our tests on over 100 crystals, our DFT code's and VASP's mean charges of an element differed by 0.01 e in the median, and by about 0.3 e at most, in perchlorates, where our DFT code's match a calculation with all the electrons."}, "notes": ["Sites are numbered by element in the order of the structure's list, and are given only where an element's atoms differ by 0.05 e or more.", "A Bader charge is not an oxidation state: in a salt it's usually smaller, and in an alloy it also counts how the atoms share the space.", "Our own script averages the atoms' charges, and gives any maximum of the density on a bond between two like atoms of a non-metal or metalloid to those atoms.", "Electrons between the atoms, as in an electride, count as an atom's unless the density has a maximum there.", "The values leave out spin–orbit coupling."], "values": {"mean_charges_e": {"Pd": 0.0, "Pt": -0.27, "Ga": 0.81}, "charges_of_unlike_sites_e": {"Pd1": -0.05, "Pd2": 0.05, "Pt1": -0.17, "Pt2": -0.32}, "mean_basin_volumes_Å3": {"Pd": 14.4, "Pt": 16.8, "Ga": 11.2}}, "structure": {"cell": {"a": 8.707, "b": 3.931, "c": 7.818, "beta": 116.9}, "sites": [["Pd", "4i", 0.2469, 0, 0.3759], ["Pd", "4i", 0.2486, 0, 0.87], ["Pt", "2a", 0, 0, 0], ["Pt", "4i", 0.4976, 0, 0.2556], ["Ga", "2c", 0, 0, 0.5]], "relaxed_in": "r²SCAN", "starting_structure": "a calculated one from the Alexandria database"}, "ground_state": {"method": "r²SCAN", "program": "our DFT code", "energy_above_hull_meV_per_atom": 35, "magnetic_order": "none"}, "run_times": {"this_property": ["Our DFT code, r²SCAN single point with Bader charges (8 atoms, 810 k-points): 16 s on 16 vCPUs (AMD EPYC)."]}}